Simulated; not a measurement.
{"formula": "Rb3Cu5O4", "space_group": "P2_1/c", "property": "spin–orbit splittings at the band edges", "method": {"name": "r²SCAN with spin–orbit coupling", "program": "dft", "known_error": "In our tests on 11 semiconductors with no atom heavier than tellurium, r²SCAN's split-off energies were typically 5% under the measured ones (in Carrier and Wei, arXiv:cond-mat/0403409), while its gaps are usually too narrow, and its spin splittings have had only one test against measurement (Sakano et al., arXiv:1205.3005)."}, "notes": ["The bands, and so the gap, were made self-consistent with spin–orbit coupling, with no atom moved.", "The crystal has an inversion, which with time reversal keeps every level twofold, so no band's spins are split.", "Coordinates of k are in the reciprocal axes of the conventional cell.", "The remaining notes are on the crystal's structure and ground state.", "r²SCAN puts Cu's and Ag's filled d levels too high, so such a compound's gap is typically 0.8 to 1.5 eV too narrow, and can close."], "structure": {"cell": {"a": 9.871, "b": 7.352, "c": 14.33, "beta": 106.63}, "sites": [["Rb", "4e", 0.1016, 0.1654, 0.0923], ["Rb", "4e", 0.2714, 0.7154, 0.0821], ["Rb", "4e", 0.3245, 0.0856, 0.8936], ["Cu", "4e", 0.0631, 0.6725, 0.7425], ["Cu", "4e", 0.0655, 0.0807, 0.3779], ["Cu", "4e", 0.2992, 0.5577, 0.8647], ["Cu", "4e", 0.4318, 0.0503, 0.234], ["Cu", "4e", 0.461, 0.198, 0.6208], ["O", "4e", 0.0048, 0.1912, 0.8882], ["O", "4e", 0.1326, 0.6528, 0.8758], ["O", "4e", 0.3934, 0.0719, 0.1029], ["O", "4e", 0.4707, 0.0363, 0.3661]], "relaxed_in": "r²SCAN", "starting_structure": "a calculated one from the Materials Project"}, "values": {"r²SCAN_gap_without_the_coupling_eV": 1.84, "r²SCAN_gap_with_the_coupling_eV": 1.84, "valence_top_at": "near k = (0.17, 0, −0.33)", "conduction_bottom_at": "Γ", "valence_spin_splitting_meV": 0, "valence_spin_splitting_coefficient_α_eV_Å": 0, "conduction_spin_splitting_meV": 0, "conduction_spin_splitting_coefficient_α_eV_Å": 0}, "ground_state": {"method": "r²SCAN", "program": "dft", "energy_above_hull_meV_per_atom": 0, "magnetic_order": "none"}, "notes_on_the_results": {"notes": ["Without the coupling, neither edge is a threefold level that lies clear of the other bands, so no split-off energy is given."]}, "run_times": {"this_property": ["r²SCAN+SOC single point with band energies (48 atoms, 12 k-points, with a search for the band edges over many further k-points): 1.9 min on 16 vCPUs (Intel Xeon)."]}}